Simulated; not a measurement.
{"formula": "La2Co2Ni15", "space_group": "R-3m", "property": "magnetic ground state among collinear orders", "method": {"name": "r²SCAN", "program": "dft", "known_error": "On metals of V to Ni other than oxides and halides in our tests, it told rightly whether a magnet has a net moment or is an antiferromagnet in 82 of 96, made strong magnets' net moments 14% too large on average, and gave moments to 13 of 22 that have no magnetic order. Its competing phases and elements may have used any of our builds. Put on one zero, their energies agreed within 0.13 meV per atom in nine of ten, but about one magnetic run in fifty ended in another state."}, "notes": ["The moments are spins alone, and a site's is that within a sphere whose radius is about 0.4 of its atom's shortest bond.", "A label such as Ni1 counts that element's sites, in the structure's order.", "Moments that are too large can reverse the polarisation's sign, as they do in iron.", "r²SCAN puts the magnetic metals Cr, Fe and Co too low in energy beside many of their compounds, so one that has been made can seem unstable, most of all where that element is among its competing phases.", "In our tests r²SCAN made most magnetic metals' net moments too large, a few by over half. A weak moment can be several times too large, and even a large one may not be real."], "caution": "Some of these results are doubtful; see the notes after them.", "values": {"magnetic_order": "ferromagnetic", "kind_of_order_is_decided_in_this_method": true, "net_moment_μB_per_formula_unit": 11.16, "magnetisation_T": 0.53, "site_moments_μB": {"La": -0.13, "Co": 1.99, "Ni1": 0.63, "Ni2": 0.64, "Ni3": 0.55}, "spin_polarisation_at_fermi_level_percent": -66, "list_of_orders": [{"order": "parallel spins", "energy_meV_per_magnetic_atom": 0}, {"order": "spins opposed in none of the Co–Co pairs at 2.29 Å, none of the Co–Ni1 pairs at 2.56 Å and 1/3 of the Co–Co pairs at 5.12 Å (0.7 μB on only 2/3 of the Ni)", "energy_meV_per_magnetic_atom": 21}, {"order": "spins opposed in none of the Co–Co pairs at 2.29 Å, none of the Co–Ni1 pairs at 2.56 Å and 2/3 of the Co–Co pairs at 5.12 Å (0.7 μB on only 1/3 of the Ni)", "energy_meV_per_magnetic_atom": 33}, {"order": "spins opposed in all of the Co–Co pairs at 2.29 Å, none of the Co–Ni1 pairs at 2.56 Å and none of the Co–Co pairs at 5.12 Å", "energy_meV_per_magnetic_atom": 52}]}, "structure": {"cell": {"a": 8.343, "c": 12.109}, "sites": [["La", "6c", 0, 0, 0.3426], ["Co", "6c", 0, 0, 0.0947], ["Ni", "9d", 0.5, 0, 0.5], ["Ni", "18f", 0.287, 0, 0], ["Ni", "18h", 0.1636, 0.8364, 0.1762]], "relaxed_in": "r²SCAN", "starting_structure": "a calculated one from the Alexandria database"}, "ground_state": {"method": "r²SCAN", "program": "dft", "energy_above_hull_meV_per_atom": 39}, "notes_on_the_results": {"notes": ["By their coarse meshes of k-points, the list's energies can be several meV off.", "The polarisation is averaged over about 0.1 eV, and is negative since it favours the minority spin.", "This is the lowest state found from ten collinear starts. The list's distances and energies, per Co or Ni atom, are from rougher runs with fewer k-points, on the structure relaxed from parallel spins. With the two compared states relaxed and with the full k-points, the best other state lies 21 meV per Co or Ni atom higher. The list leaves out further states, from +44 up."]}}